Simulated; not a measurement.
{"formula": "InTe", "space_group": "I4/mcm", "property": "barrier to an atom's migration", "of": {"atom": "In", "mechanism": "interstitial", "path": "the easiest"}, "method": {"name": "a search for hops in the learned potential PET-MAD, which gave no path to be calculated in r²SCAN+rVV10", "program": "UPET 0.3.1 and ASE 3.30", "known_error": "For self-interstitials in our tests, plain r²SCAN was within 0.06 eV of the measured barrier in four pure metals, and 0.8 eV above it in platinum."}, "notes": ["Within one search, any second potential only recalculates the energies, with no atom moved, and its figures aren't given here.", "The values leave out spin–orbit coupling.", "The remaining notes are on the crystal's structure and ground state.", "A real form can lie above another if it is made at high pressure or temperature. DFT can also misrank two forms, as r²SCAN puts rutile above anatase, and hcp Co above bcc."], "caution": "The crystal's structure or ground state is in some doubt; see the notes after the results.", "values": {"barrier_eV": null}, "structure": {"cell": {"a": 8.464, "c": 7.159}, "sites": [["In", "4a", 0, 0, 0.25], ["In", "4b", 0, 0.5, 0.25], ["Te", "8h", 0.1827, 0.6827, 0]], "relaxed_in": "r²SCAN+rVV10", "starting_structure": "a calculated one from the Materials Project"}, "ground_state": {"method": "r²SCAN+rVV10", "program": "dft", "energy_above_hull_meV_per_atom": 67, "magnetic_order": "none"}, "notes_on_the_results": {"notes": ["No barrier is given, since the perfect crystal is unstable in the learned potential PET-MAD: relaxed from small random shifts, its atoms end up to 0.7 Å from their sites, and its energy falls by 6 meV per atom, which is too far for the search to follow hops between those sites. That rests on structures that the potential relaxed and DFT didn't.", "The remaining notes are on the crystal's structure and ground state.", "The crystal lies 67 meV per atom above another structure of this formula, one built by analogy with a form of InSe, in space group R3m.", "The ground state's bands, in r²SCAN+rVV10, touch or overlap only slightly, and that functional can close a real gap."]}, "run_times": {"this_property": ["The learned potential PET-MAD, relaxations and nudged elastic bands for an interstitial's hops, unfinished (65 atoms): 20 s on 16 vCPUs (AMD EPYC)."]}}